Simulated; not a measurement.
{"property": "XPS core-level shifts at a defect", "host": "silicon", "formula": "Si", "space_group": "Fd-3m", "defect": "Sn on a site of Si next to Te on a site of Si", "symbol": "Sn_Si–Te_Si(+2)", "charge": 2, "series": ["Core-level shifts of Sn in silicon", "Core-level shifts of Te in silicon", "Core-level shifts of the host's atoms around a guest on a site of Si next to Te on a site of Si in silicon"], "method": "Every value is calculated by DFT, and not measured, in the plane-wave PAW program VASP 6.6.1. The cell has 216 sites, on a lattice from r²SCAN in our DFT code, with one mean-value k-point, a cutoff of 320 eV and the PAW files Si_GW, Sn_d and Te_GW. The start is the lowest state of this charge in an earlier search of many sites, shapes and spins, in r²SCAN and HSE06. Its relaxation is in the meta-GGA r²SCAN, as a closed shell. That state's bonds, charges and core levels are used to choose at most three atoms, within 5.5 Å of the defect. On that structure, r²SCAN, the screened hybrid HSE06 and the GGA PBEsol give each one's binding energy as the difference of two total energies (ΔSCF), without and with a whole core hole. Its electron leaves the cell, the valence electrons relax, and the atoms and the other core electrons are held. The hole has no spin, and there is no spin–orbit coupling. Such an energy holds a constant of the PAW file, so only its shift is given, from a reference in the same supercell. Our own code aligns each cell with the perfect one by its far atoms' core levels, and takes out the potential of a charged defect's images, as Kumagai and Oba's point charges (Phys. Rev. B 89, 195205) in the crystal's calculated static permittivity. The warm-ups start from neutral atoms' density, which in a charged cell draws a harmless warning from VASP's mixer (BRMIX).", "definitions": "A positive shift is to a higher binding energy. It's that between two peaks of one sample, with one Fermi level, in the limit of few defects. A defect that moves the Fermi level also moves all the peaks together, which isn't counted. A charged defect's own potential is counted, with no screening by free carriers or by a nearby defect of the other sign. The initial-state part is from the Kohn–Sham core level in the ground state, and the screening part is the rest, which is negative where the electrons screen the hole better than at the reference. The final state is the one that an SCF with a closed shell reached, and there are no satellites, widths or intensities. Few atoms lie beside a dilute defect, so a shift doesn't show that its peak could be seen. A small v is a vacancy.", "lab_check": "This method missed its lab check, whose mark was a mean miss of 25%. On 36 shifts of a host's atom with one or two known bonds changed, r²SCAN's mean miss was 0.63 eV, or 56% of the measured shifts' mean size (59% in HSE06 and 52% in PBEsol). Of the 34 that were measured at 0.3 eV or more, it gave 33 the right sign and 1 almost no shift, but it gave the smaller shift of Si–H in silicon the wrong sign. All are lines of O, C, Si, Ge or As, so no metal's line was checked, and none was measured at a lone defect in a bulk crystal. They are of the same bond at a surface, at an interface or in a film, where its strain, screening and charge differ. Our shift was too large in 13 of the 14 where our defect was charged (mostly O–H), and too small in 15 of the 22 where it was neutral. On 6 shifts between two forms of a guest, mostly in heavily doped or implanted samples, r²SCAN's mean miss was 2.55 eV (89%), with every sign right. Most of that miss is from two shifts in SiO₂ between forms of opposite charge, which it made about 2.5 times too large.", "known_error": "In our tests in r²SCAN, a cell about twice as large moved 35 shifts at 16 charged defects by a mean 0.02 eV (1.5% of their mean size) and at most 0.08, and 12 shifts at 6 neutral ones by a mean 0.04 eV (6%) and at most 0.15, at a deep defect in silicon. A cutoff of 600 eV with harder PAW files for the light elements moved 20 shifts by a mean 0.01 eV (0.7%). Like atoms' core levels in the perfect cells differ by up to 0.04 eV, and mostly by under 0.01, so a shift of under 0.1 eV means little. Searching 61 defects again, with three times the random moves, found a lower state at 7 of their 183 stable charges (4%).", "notes": ["With one k-point, atoms that should be alike beside a deep defect in silicon can differ in their places and shifts, and the most shifted of them is the one given. ", "In our tests on a few gas molecules, the frozen core of this PAW file for Si made Si 2p shifts about 10% larger than all-electron ΔSCF's in PySCF with bonds to F or Cl, and about 20% with bonds to O."], "lines": [{"line": "Sn 3d", "atom": "Sn1", "which": "the defect's own Sn", "neighbours_in_r²SCAN": "3 Si at 2.52 Å and 1 Te at 2.83 Å", "against": "the line of Sn_Si(0) in the same crystal", "shift_eV": {"r²SCAN": 1.19, "HSE06": 1.24, "PBEsol": 1.1}, "agreement_between_methods": "The three methods agree on the sign. They span 0.14 eV, or 12% of their mean size.", "parts_in_r²SCAN_eV": {"initial_state": 1.18, "screening": 0.01}, "alignment_and_images_included_in_r²SCAN_eV": 0.46, "reference_sites_in_r²SCAN": [{"neighbours": "4 Si at 2.53 Å"}]}, {"line": "Te 3d", "atom": "Te2", "which": "the defect's own Te", "neighbours_in_r²SCAN": "3 Si at 2.60 Å and 1 Sn at 2.83 Å", "against": "the line of Te_Si(+2) in the same crystal", "shift_eV": {"r²SCAN": -0.21, "HSE06": -0.21, "PBEsol": -0.18}, "agreement_between_methods": "The three methods agree on the sign. They span 0.03 eV, or 15% of their mean size.", "parts_in_r²SCAN_eV": {"initial_state": -0.22, "screening": 0.01}, "alignment_and_images_included_in_r²SCAN_eV": 0.03, "reference_sites_in_r²SCAN": [{"neighbours": "4 Si at 2.62 Å"}]}, {"line": "Si 2p", "atom": "Si8", "which": "the Si whose bonds the defect changes most, or one of several such, which is on or near a site of its own, 2.6 Å from the nearest part of the defect", "neighbours_in_r²SCAN": "3 Si at 2.34 to 2.35 Å and 1 Te at 2.60 Å", "against": "the line of Si in the perfect crystal", "note": "With the hole the lowest empty level lies only 0.15 eV in PBEsol above the highest filled one, at this k-point. So some charge may have fallen towards that hole, or another final state may lie close by, and this shift is less sure.", "shift_eV": {"r²SCAN": 1.26, "HSE06": 1.33, "PBEsol": 1.15}, "agreement_between_methods": "The three methods agree on the sign. They span 0.18 eV, or 14% of their mean size.", "parts_in_r²SCAN_eV": {"initial_state": 1.3, "screening": -0.04}, "alignment_and_images_included_in_r²SCAN_eV": 0.48, "reference_sites_in_r²SCAN": [{"neighbours": "4 Si at 2.36 Å"}]}], "structure_in_r²SCAN": {"shape": "One Sn lies 0.34 Å from a 4-fold site of Si, with 3 Si at 2.52 Å and 1 Te at 2.83 Å. One Te lies on a 4-fold site of Si, with 3 Si at 2.60 Å and 1 Sn at 2.83 Å. Those two atoms are 2.83 Å apart.", "largest_force_eV_per_Å": 0.02, "triplet_above_the_closed_shell_at_this_structure_and_k_point_eV": 0.9, "nearest_and_most_shifted_atoms": {"columns": "atom, x, y and z (Å from the defect's middle), and initial-state shift (eV; Si 2p, Sn 3d and Te 3d) from its own site in the perfect crystal, or for one of the defect's own atoms from its reference", "rows": ["Sn1 -0.821 0.812 0.821 +1.18", "Te2 0.821 -0.812 -0.821 -0.22", "Si3 0.886 2.127 2.126 +0.56", "Si4 -2.131 -0.894 2.131 +0.57", "Si5 -2.126 2.127 -0.886 +0.56", "Si6 2.274 0.783 -2.274 +1.29", "Si7 -0.779 -2.271 -2.266 +1.30", "Si8 2.266 -2.271 0.779 +1.30", "Si9 -3.397 0.625 3.397 +0.47", "Si10 -0.625 3.396 3.397 +0.46", "Si11 -3.397 3.396 0.625 +0.46", "Si12 3.517 -0.760 -3.517 +0.60", "Si13 0.759 -3.515 -3.514 +0.59", "Si14 3.515 -3.515 -0.759 +0.59", "Si15 3.506 2.027 -0.710 +0.65", "Si16 0.710 2.027 -3.506 +0.65", "Si17 3.503 -0.711 2.025 +0.64", "Si18 -2.027 -3.506 -0.705 +0.65", "Si19 0.705 -3.506 2.027 +0.65"]}, "references": {"Sn_Si(0)": "One Sn lies on a 4-fold site of Si, with 4 Si at 2.53 Å.", "Te_Si(+2)": "One Te lies on a 4-fold site of Si, with 4 Si at 2.62 Å."}, "primitive_cell_Å": ["0.0000 2.7221 -2.7221", "-2.7221 -2.7221 0.0000", "0.0000 2.7221 2.7221"], "supercell_matrix": [[-3, -6, -3], [-3, 0, 3], [-3, 0, -3]], "nearest_image_Å": 16.3}, "run_times": ["r²SCAN relaxation in VASP, with core levels and a triplet's single point, 3 runs (216 atoms): 792 to 1,216 s each on 16 vCPUs (AMD EPYC).", "r²SCAN relaxation of the perfect cell in VASP, with core levels and Bader charges (216 atoms): 466 s on 16 vCPUs (AMD EPYC).", "r²SCAN single point in VASP, and its Bader charges in critic2 (216 atoms): 447 s on 16 vCPUs (Intel Xeon).", "r²SCAN single points without a core hole and with each, in VASP, from a semilocal warm-up, 4 runs (216 atoms): 456 to 656 s each on 16 vCPUs (AMD EPYC, Intel Xeon).", "HSE06 single point without a core hole, in VASP, from a semilocal warm-up, 4 runs (216 atoms): 758 to 1,424 s each on 16 vCPUs (AMD EPYC, Intel Xeon).", "HSE06 single point with a core hole, in VASP, from a semilocal warm-up, 6 runs (216 atoms): 870 to 1,201 s each on 16 vCPUs (AMD EPYC, Intel Xeon).", "PBEsol single points without a core hole and with each, in VASP, from a semilocal warm-up, 4 runs (216 atoms): 297 to 546 s each on 16 vCPUs (AMD EPYC, Intel Xeon).", "PBEsol single point without a core hole, in VASP, from a semilocal warm-up (216 atoms): 156 s on 16 vCPUs (AMD EPYC)."]}